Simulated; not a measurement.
{"formula": "Bi2Te3", "space_group": "R-3m", "property": "relaxed structure and ground state", "method": {"name": "revPBE", "program": "dft", "in_general": "The crystal is relaxed with density functional theory in a plane-wave PAW code, using revPBE, a GGA functional, with spin. DFT starts from a learned potential's guess (PET-MAD or PET-OMat) where that lies near the starting structure, and from the starting structure too where the guess goes far. A few collinear magnetic orders are tried wherever a moment survives, and the relaxation keeps the starting symmetry unless such an order lowers it. All this is at 0 K, for perfectly ordered crystals, without zero-point energy, spin–orbit coupling, a Hubbard U or long-range dispersion forces.", "caveats": ["Spin–orbit coupling, which is left out, may narrow or close this gap. In our tests on 266 insulators with bismuth, pooled over methods from PBE and r²SCAN to hybrids and G₀W₀, it took 0.45 eV off the gap in the median, and up to 1.7."]}, "caution": "Some of these results are doubtful; see the notes after them.", "structure": {"cell": {"a": 4.472, "c": 42.7}, "sites": [["Bi", "6c", 0, 0, 0.382], ["Te", "3a", 0, 0, 0], ["Te", "6c", 0, 0, 0.2446]], "relaxed_in": "revPBE", "starting_structure": "a measured one from the Crystallography Open Database", "before_relaxation": {"space_group": "R-3m", "cell": {"a": 4.395, "c": 30.44}, "sites": [["Bi", "6c", 0, 0, 0.4005], ["Te", "3a", 0, 0, 0], ["Te", "6c", 0, 0, 0.2097]]}}, "values": {"volume_Å3_per_atom": 49.3, "density_g_per_cm3": 5.39, "formation_energy_eV_per_atom": -0.264, "band_gap_eV": 0.92, "least_direct_gap_eV": 1.21, "magnetic_order": "none"}, "measured": ["The calculation began from the structure of COD 9012064 (Feutelais et al., Materials Research Bulletin, 1993, doi:10.1016/0025-5408(93)90055-I)."], "notes_on_the_results": {"notes": ["Relaxed Bi₂Te₃: space group R-3m, 5 atoms in the primitive cell, 49.30 Å³ per atom, 5.39 g/cm³", "Neighbours: Bi has 6 Te (3 at 3.10 and 3 at 3.31 Å) [BiTe₆ octahedron, angles 85 to 92°]. Te1 has 6 Bi at 3.31 Å. Te2 has 3 Bi at 3.10 Å.", "The strongest bonds, judged by their lengths, form layers, and the shortest contact between those is Te–Te at 7.14 Å.", "DFT ends in this structure both from the starting structure and from a learned potential's guess.", "Formation energy: −0.264 eV per atom, from rhombohedral Bi (space group R-3m) and trigonal Te (space group P3_121).", "Magnetism: no moments survive from a start with parallel spins.", "Band gap (revPBE): 0.92 eV, indirect, from a point near k = (0.1, 0.11, 1.37) to Γ. The least direct gap is 1.21 eV, at Γ. Spin–orbit coupling, which is left out, may narrow or close this gap. In our tests on 266 insulators with bismuth, pooled over methods from PBE and r²SCAN to hybrids and G₀W₀, it took 0.45 eV off the gap in the median, and up to 1.7. Here k is in the reciprocal axes of the conventional cell."], "on_the_method": {"caveats": ["Its layers, chains or molecules are all but unbound in this functional, so its volume probably depends on where the relaxation stopped."]}}, "run_times": {"this_calculation": ["revPBE single point, 2 runs (5 atoms, spin-polarised): 6 s (50 k-points) and 7 s (64 k-points) on 4 vCPUs (Intel Xeon).", "revPBE relaxation, 8 runs (5 atoms): from 3 s (49 k-points, 2 steps) to 57 s (121 k-points, 24 steps) on 4 vCPUs (Intel Xeon), summing to 2.2 min.", "revPBE single point with band energies, 3 runs (5 atoms, 98 k-points): from 6 s (bands at 32 k-points) to 9 s (bands at 30 k-points) on 4 vCPUs (Intel Xeon), summing to 23 s.", "Together these used 11 vCPU-minutes."]}}